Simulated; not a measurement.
{"material": "amorphous SiO₂/largely crystalline HfO₂ with an oxide layer of 75% Al and 25% V", "family": "dipole layers between amorphous silica and largely crystalline hafnia", "design": {"dopant": "V", "codopant": "Al", "share": 75}, "added_cations_1e14_per_cm2": {"Al": 5.44, "V": 1.81}, "method": "Learned potentials made this structure. NEP89 quenched the two films, and PET-MAD relaxed them, and then, with every mass set to 25 u, melted the middle of the stack at 5000 K, held it at 3200 K for 4.5 ps, cooled it to 1400 K in 9 ps and then to 100 K, and relaxed it. r²SCAN at 500 eV (PAW, Γ point, dipole correction) then relaxed it for up to 12 steps, towards 0.12 eV/Å. Atoms tagged 0 stayed where the potentials put them, and those tagged 2 moved as one body. The undoped stacks' and crystalline oxides' values were calculated beforehand in the DFT code, with the same PAW files. A threshold shift is the vacuum step of a blank, which is the same stack with a layer of HfO₂, less this stack's.", "check_against_measurements": "This method missed its check: for six elements, differences between mean shifts were 0.32 V off, where 0.25 was allowed and predicting no change gives 0.44. That supports a large change's direction, and not its size. The other quantities are unchecked. Measured with Al alone, in other stacks: +40 mV for each 10¹⁴/cm² (Suarez-Segovia et al., IEEE Electron Device Letters), and +0.12 V for 0.56 nm of its oxide (Zheng et al., IEEE Transactions on Electron Devices, 2022). No measured shift was compared for V.", "limits": "There is no silicon channel, gate metal or fixed charge, and the layer was put at the interface by hand. The potentials have no explicit long-range electrostatics. PET-MAD's energies favour large dipoles more than r²SCAN's do, so it probably exaggerates differences between layers. The slab's free faces can set its gap. The melt's height is fixed by an assumed volume for each oxide, which the added thickness mostly repeats.", "note": "This is one small glass. Its step scatters from glass to glass by 0.6 to 1.2 V, depending on the layer, so only the mean of many is a prediction. A state's shares are as the DFT code divides it among the atoms, and another division would give other shares.", "zero_of_the_shifts": "The blank only adds HfO₂ to HfO₂, which should shift nothing, yet its vacuum step lies 0.26 ± 0.05 V from that of the stack with no layer, for an unknown cause. So the zero of these shifts is unsure by about that much, and those from the blank were mostly more negative than the measured ones.", "threshold_shift_of_all_cells_V": {"mean": 0.284, "standard_error": 0.077, "cells": 127, "mean_from_the_stack_with_no_layer": 0.555}, "r2SCAN": {"vacuum_step_hafnia_less_silica_eV": -1.144, "slab_gap_eV": 2.027, "highest_filled_state_shares": {"Si": 0.01, "O": 0.94, "Hf": 0.01, "Al": 0.04, "V": 0.0}, "lowest_empty_state_shares": {"Si": 0.0, "O": 0.27, "Hf": 0.06, "Al": 0.0, "V": 0.66}, "threshold_shift_V": -0.097, "largest_force_left_eV_per_angstrom": 0.523, "dopants": {"Al": {"effective_coordination_number": 3.95, "oxygen_bond_angstrom": 1.777, "share_of_its_oxygens_on_Si": 0.32, "share_of_its_oxygens_on_Hf": 0.58}, "V": {"effective_coordination_number": 3.94, "oxygen_bond_angstrom": 1.704, "share_of_its_oxygens_on_Si": 0.12, "share_of_its_oxygens_on_Hf": 0.75}}, "Si_O_Si_bridges": 44, "oxygens_on_one_Si": 8, "O_O_bonds": 0}, "structure_from_the_learned_potentials": {"cell_angstrom": [10.5, 10.5, 29.0], "elements": "Si Si O O O O Si Si O Si Si Si O O Si O O O O O Si Si Si O Si Si O O Si Si O Si O O O O O Si Si O O O O O O O O O O O Si O Si O O O Si O O O Si O O O O O O O O Si Si O O O O O Hf Hf Hf O O O Hf O O O O O Hf O Hf O Hf O O O O Hf O O Hf O Hf Hf Hf O O Hf Hf O Hf O O O O O Hf O O O O O Hf Hf Hf O Hf O Hf O O O O O O Hf O O O O O Hf O Hf Al O O Al Al O O V O O O O Al Al O Al O V O O O O", "tags": "1110111010001000001010101001111100010000111001100100101001011110011001011121111112121222212121211222122211121122221211122121211222111122222211211111111111111111111111", "positions_angstrom": [[1.704, 0.819, 12.074], [8.35, 0.84, 9.267], [2.167, 5.872, 9.717], [2.651, 1.291, 7.302], [2.236, 1.76, 13.317], [9.98, 8.27, 11.247], [3.877, 7.984, 12.551], [8.625, 1.405, 6.193], [8.222, 6.682, 12.489], [2.862, 2.906, 7.233], [1.826, 6.92, 8.586], [10.411, 3.842, 6.143], [3.587, 6.38, 12.576], [6.499, 3.457, 7.466], [7.624, 4.631, 7.51], [4.256, 3.054, 6.311], [7.015, 5.874, 6.686], [8.949, 10.359, 5.77], [5.915, 5.575, 12.758], [7.37, 8.236, 5.645], [0.19, 9.207, 10.129], [3.783, 0.12, 7.34], [2.954, 4.484, 10.028], [3.461, 9.398, 6.309], [8.43, 8.065, 11.717], [7.291, 8.768, 8.851], [8.755, 1.414, 7.836], [7.777, 4.622, 14.267], [0.507, 3.357, 11.461], [8.384, 3.825, 10.216], [0.554, 10.313, 13.015], [4.469, 5.039, 12.363], [2.096, 7.242, 5.44], [6.136, 8.044, 7.961], [7.091, 1.838, 5.707], [4.114, 3.718, 13.236], [9.135, 4.276, 7.056], [0.604, 6.722, 5.927], [6.324, 7.329, 6.497], [3.176, 3.6, 8.691], [3.295, 0.654, 11.389], [0.622, 1.744, 11.288], [8.024, 2.207, 10.075], [7.843, 4.937, 9.074], [9.776, 2.42, 5.561], [7.545, 8.133, 10.337], [1.085, 8.285, 9.135], [1.421, 3.504, 6.726], [3.222, 7.095, 7.762], [10.005, 3.922, 10.299], [3.409, 7.758, 6.284], [8.639, 8.682, 7.892], [7.477, 5.262, 12.823], [4.869, 7.239, 5.776], [3.756, 8.51, 10.972], [10.0, 7.893, 5.662], [8.78, 8.806, 6.243], [1.519, 9.982, 10.71], [7.026, 10.352, 9.099], [7.774, 4.226, 11.633], [3.294, 2.653, 14.151], [1.552, 9.557, 15.561], [2.013, 3.825, 11.132], [5.224, 0.85, 7.115], [3.758, 9.966, 8.801], [0.107, 3.796, 12.937], [4.378, 4.686, 10.763], [0.204, 5.249, 5.306], [0.657, 6.54, 7.544], [3.212, 9.89, 10.356], [5.748, 2.313, 6.594], [9.593, 10.368, 9.78], [9.283, 10.107, 15.405], [10.054, 0.567, 17.693], [7.964, 2.54, 23.688], [6.427, 4.461, 17.561], [7.682, 7.871, 19.147], [5.651, 4.441, 19.344], [4.486, 7.976, 19.558], [3.914, 5.44, 19.333], [4.081, 6.764, 16.147], [2.714, 6.044, 23.682], [0.375, 7.737, 19.382], [10.406, 2.542, 23.631], [1.143, 9.856, 19.959], [7.966, 6.038, 23.683], [2.708, 9.543, 23.686], [10.36, 7.795, 21.674], [9.111, 7.791, 23.261], [10.15, 4.106, 15.57], [6.524, 9.539, 22.161], [1.207, 2.392, 20.013], [9.112, 0.788, 23.263], [1.313, 5.992, 20.046], [7.637, 4.286, 21.872], [1.505, 6.238, 15.831], [5.755, 7.748, 18.084], [3.858, 0.791, 23.261], [5.11, 0.79, 21.676], [7.639, 0.787, 21.875], [2.564, 0.921, 19.405], [5.111, 7.789, 21.674], [3.858, 7.792, 23.258], [3.86, 4.292, 23.263], [9.688, 0.47, 19.69], [5.81, 0.818, 17.406], [0.545, 1.684, 15.371], [1.274, 6.044, 22.155], [9.225, 7.897, 16.076], [6.457, 6.192, 20.029], [6.524, 6.038, 22.16], [7.638, 7.791, 21.873], [5.11, 4.29, 21.678], [10.362, 0.791, 21.675], [9.185, 9.15, 19.862], [10.407, 6.043, 23.628], [2.297, 4.269, 19.497], [8.058, 8.945, 17.466], [4.07, 10.061, 19.471], [2.388, 7.795, 21.867], [2.389, 0.794, 21.87], [6.399, 9.353, 20.064], [6.523, 2.537, 22.161], [7.916, 0.537, 16.757], [1.272, 9.544, 22.156], [7.885, 0.854, 18.919], [5.869, 0.787, 19.395], [10.402, 9.544, 23.63], [1.275, 2.543, 22.158], [2.713, 2.543, 23.687], [9.233, 6.709, 19.25], [8.711, 6.124, 16.677], [2.747, 7.89, 18.572], [6.351, 2.635, 20.06], [5.149, 9.539, 23.628], [9.111, 4.288, 23.258], [5.155, 2.539, 23.635], [5.157, 6.043, 23.634], [7.96, 9.54, 23.694], [2.389, 4.293, 21.872], [3.742, 2.593, 19.327], [7.93, 4.391, 16.227], [10.361, 4.289, 21.673], [2.588, 7.924, 16.578], [1.079, 8.878, 13.939], [4.161, 1.689, 15.084], [6.915, 7.838, 15.286], [5.454, 7.818, 16.314], [6.637, 9.05, 14.032], [0.356, 8.069, 17.391], [2.392, 3.686, 15.103], [1.272, 4.599, 16.022], [2.11, 0.804, 17.47], [8.946, 1.671, 13.569], [8.245, 2.423, 16.4], [4.303, 9.267, 16.199], [9.982, 2.848, 14.252], [9.311, 0.028, 13.648], [10.23, 7.898, 14.351], [4.975, 0.385, 15.871], [6.548, 0.004, 15.077], [0.784, 0.437, 16.409], [1.532, 4.237, 17.684], [8.091, 9.296, 12.85], [5.281, 8.544, 13.096], [2.649, 8.568, 13.392]]}, "structure_after_r2SCAN": {"cell_angstrom": [10.5, 10.5, 29.0], "elements": "Si Si O O O O Si Si O Si Si Si O O Si O O O O O Si Si Si O Si Si O O Si Si O Si O O O O O Si Si O O O O O O O O O O O Si O Si O O O Si O O O Si O O O O O O O O Si Si O O O O O Hf Hf Hf O O O Hf O O O O O Hf O Hf O Hf O O O O Hf O O Hf O Hf Hf Hf O O Hf Hf O Hf O O O O O Hf O O O O O Hf Hf Hf O Hf O Hf O O O O O O Hf O O O O O Hf O Hf Al O O Al Al O O V O O O O Al Al O Al O V O O O O", "tags": "1110111010001000001010101001111100010000111001100100101001011110011001011121111112121222212121211222122211121122221211122121211222111122222211211111111111111111111111", "positions_angstrom": [[1.822, 1.03, 11.998], [8.338, 0.862, 9.266], [2.128, 5.881, 9.717], [2.651, 1.291, 7.302], [2.4, 1.951, 13.209], [10.102, 8.308, 11.114], [3.982, 8.065, 12.589], [8.625, 1.405, 6.193], [8.427, 6.737, 12.4], [2.862, 2.906, 7.233], [1.826, 6.92, 8.586], [10.411, 3.842, 6.143], [3.693, 6.467, 12.571], [6.499, 3.457, 7.466], [7.624, 4.631, 7.51], [4.256, 3.054, 6.311], [7.015, 5.874, 6.686], [8.949, 10.359, 5.77], [6.051, 5.781, 12.582], [7.37, 8.236, 5.645], [0.249, 9.285, 10.001], [3.783, 0.12, 7.34], [2.971, 4.526, 10.015], [3.461, 9.398, 6.309], [8.57, 8.107, 11.603], [7.291, 8.768, 8.851], [8.755, 1.414, 7.836], [7.892, 4.801, 14.184], [0.536, 3.489, 11.497], [8.425, 3.848, 10.204], [0.784, 10.437, 12.862], [4.612, 5.18, 12.238], [2.096, 7.242, 5.44], [6.136, 8.044, 7.961], [7.091, 1.838, 5.707], [4.366, 3.821, 13.069], [9.135, 4.276, 7.056], [0.604, 6.722, 5.927], [6.324, 7.329, 6.497], [3.176, 3.6, 8.691], [3.349, 0.705, 11.337], [0.703, 1.89, 11.221], [8.04, 2.242, 10.055], [7.843, 4.937, 9.074], [9.776, 2.42, 5.561], [7.589, 8.103, 10.298], [1.138, 8.342, 9.031], [1.421, 3.504, 6.726], [3.222, 7.095, 7.762], [10.037, 4.009, 10.301], [3.409, 7.758, 6.284], [8.639, 8.682, 7.892], [7.589, 5.381, 12.718], [4.869, 7.239, 5.776], [3.612, 8.572, 11.054], [10.0, 7.893, 5.662], [8.78, 8.806, 6.243], [1.536, 10.155, 10.478], [7.026, 10.352, 9.099], [7.815, 4.242, 11.621], [3.48, 2.84, 14.0], [1.755, 9.908, 15.449], [2.072, 3.934, 11.193], [5.224, 0.85, 7.115], [3.758, 9.966, 8.801], [0.095, 3.911, 12.965], [4.426, 4.834, 10.648], [0.204, 5.249, 5.306], [0.657, 6.54, 7.544], [3.185, 9.938, 10.323], [5.748, 2.313, 6.594], [9.591, 10.41, 9.756], [9.348, 10.233, 15.069], [10.441, 0.756, 17.385], [8.361, 2.915, 23.395], [6.692, 4.534, 17.367], [8.017, 8.144, 18.912], [5.92, 4.719, 19.138], [4.735, 8.249, 19.264], [4.261, 5.912, 19.14], [4.408, 6.956, 15.947], [3.111, 6.419, 23.388], [0.726, 8.09, 19.062], [10.803, 2.918, 23.337], [1.538, 10.272, 19.639], [8.363, 6.413, 23.39], [3.104, 9.918, 23.392], [10.757, 8.17, 21.381], [9.508, 8.166, 22.967], [10.345, 4.476, 15.518], [6.921, 9.914, 21.867], [1.624, 2.796, 19.748], [9.508, 1.164, 22.969], [1.684, 6.384, 19.774], [8.034, 4.661, 21.578], [1.784, 6.484, 15.477], [6.058, 8.053, 17.86], [4.255, 1.166, 22.968], [5.507, 1.165, 21.383], [8.036, 1.162, 21.581], [3.01, 1.34, 19.178], [5.508, 8.164, 21.38], [4.255, 8.167, 22.964], [4.257, 4.667, 22.969], [10.058, 0.798, 19.399], [6.137, 1.086, 17.128], [0.709, 1.994, 15.17], [1.671, 6.419, 21.861], [9.419, 8.167, 15.837], [6.847, 6.471, 19.747], [6.921, 6.413, 21.866], [8.035, 8.166, 21.579], [5.507, 4.665, 21.384], [10.758, 1.166, 21.382], [9.563, 9.496, 19.551], [10.804, 6.418, 23.334], [2.646, 4.684, 19.237], [8.335, 9.282, 17.238], [4.442, 10.407, 19.198], [2.785, 8.17, 21.573], [2.786, 1.169, 21.576], [6.843, 9.733, 19.787], [6.92, 2.912, 21.868], [8.18, 0.752, 16.406], [1.668, 9.919, 21.862], [8.288, 1.238, 18.546], [6.308, 1.103, 19.119], [10.799, 9.919, 23.337], [1.672, 2.918, 21.864], [3.11, 2.918, 23.393], [9.598, 7.032, 19.07], [8.706, 6.481, 16.595], [3.037, 8.237, 18.229], [6.764, 2.957, 19.799], [5.546, 9.914, 23.335], [9.508, 4.663, 22.965], [5.552, 2.914, 23.341], [5.554, 6.418, 23.34], [8.356, 9.915, 23.4], [2.786, 4.668, 21.578], [4.156, 3.078, 19.096], [8.206, 4.667, 16.107], [10.758, 4.664, 21.379], [2.899, 8.127, 16.202], [1.282, 9.093, 13.877], [4.343, 1.881, 14.93], [7.159, 8.103, 15.052], [5.747, 8.046, 16.105], [6.802, 9.274, 13.8], [0.6, 8.228, 17.084], [2.619, 3.903, 14.924], [1.504, 4.878, 15.784], [2.568, 1.39, 17.224], [9.092, 1.767, 13.237], [8.672, 2.628, 15.798], [4.584, 9.484, 15.958], [9.82, 2.956, 14.263], [9.468, 0.146, 13.355], [10.442, 8.082, 14.14], [5.223, 0.608, 15.656], [6.736, 0.254, 14.788], [1.251, 0.887, 16.255], [1.854, 4.635, 17.452], [8.237, 9.407, 12.62], [5.421, 8.687, 12.938], [2.9, 8.565, 13.696]]}, "run_times": ["melt and quench of 2 cells with the learned potential PET-MAD, 64 runs (166 atoms): 2,394 to 5,449 s each on 4 vCPUs (AMD EPYC, Intel Xeon).", "r²SCAN relaxation, 128 runs (166 atoms): 111 to 646 s each on 16 vCPUs (AMD EPYC, Intel Xeon).", "HSE06 single point, 4 runs (166 atoms): 408 to 1,117 s each on 16 vCPUs (AMD EPYC, Intel Xeon)."]}